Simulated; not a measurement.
{"formula": "Rb2Ag2SiS4", "space_group": "C2/c", "property": "relaxed structure and formation energy", "method": {"name": "r²SCAN+rVV10", "program": "dft"}, "notes": ["A learned potential took the relaxation's first steps, and DFT finished it. No distortion of lower symmetry was looked for, except any that an order of spins or orbitals brings, so the crystal may be unstable against one.", "The hull is built from a list of measured and predicted phases of these elements, in the same method. Most of those were relaxed by a learned potential and then loosely by DFT, which in a few left the potential's cell as it was.", "In our tests the cohesive energies of 22 transition metals missed by 0.4 eV per atom on average, and a compound carries its elements' errors in proportion.", "A label such as Rb1 counts that element's sites, in the structure's order.", "The formation energy is relative to bcc Rb, fcc Ag, diamond Si and orthorhombic S₈.", "Our list of phases has no other structure of this formula, so none was compared.", "r²SCAN+rVV10 puts Cu's and Ag's filled d levels too high, so such a compound's gap is typically 0.6 to 1.1 eV too narrow, and can close."], "structure": {"cell": {"a": 7.371, "b": 21.81, "c": 6.295, "beta": 115.83}, "sites": [["Rb", "4e", 0, 0.0587, 0.25], ["Rb", "4e", 0, 0.808, 0.25], ["Ag", "4e", 0, 0.3186, 0.25], ["Ag", "4e", 0, 0.4646, 0.25], ["Si", "4e", 0, 0.6229, 0.25], ["S", "8f", 0.1971, 0.3213, 0.6637], ["S", "8f", 0.1995, 0.4327, 0.0393]], "relaxed_in": "r²SCAN+rVV10", "before_relaxation": {"source": "a guess, made by putting other elements into another crystal's structure, and relaxing or resizing it with learned potentials", "space_group": "C2/c", "cell": {"a": 7.506, "b": 22.231, "c": 6.314, "beta": 116.08}, "sites": [["Rb", "4e", 0, 0.0602, 0.25], ["Rb", "4e", 0, 0.8069, 0.25], ["Ag", "4e", 0, 0.3221, 0.25], ["Ag", "4e", 0, 0.4699, 0.25], ["Si", "4e", 0, 0.6223, 0.25], ["S", "8f", 0.1924, 0.3222, 0.664], ["S", "8f", 0.1964, 0.4318, 0.0421]]}}, "values": {"formation_energy_eV_per_atom": -0.92, "energy_above_hull_meV_per_atom": 0, "cohesive_energy_eV_per_atom": 3.71, "band_gap_eV": 2.85, "gap_is_direct": false, "least_direct_gap_eV": 2.95, "density_g_per_cm3": 3.96, "volume_Å3_per_atom": 25.3, "magnetic_order": "none", "dimensions_of_bonding": 3, "is_polar": false, "nearest_neighbours_Å": {"Si–S": 2.14, "Ag–S": 2.37, "Rb–S": 3.32}, "neighbours": {"Rb1": "8 S (6 at 3.33 to 3.43 and 2 at 4.04 Å), 2 Ag at 3.69 Å, 2 Si at 3.94 Å and 2 Rb at 4.06 Å [distorted RbS₈ cube; 2 more S at 4.66 Å]", "Rb2": "8 S (2 at 3.32, 4 at 3.39 and 2 at 4.11 Å), 2 Ag at 3.69 Å and 3 Si (2 at 3.96 and 1 at 4.04 Å) [2 more S at 4.65 Å]", "Ag1": "2 S at 2.37 Å (177° apart) and 1 Ag at 3.18 Å [2 more S at 3.44 Å]", "Ag2": "4 S (2 at 2.47 and 2 at 2.86 Å, the nearest two 147° apart) and 1 Ag at 3.18 Å [AgS₄, with angles of 77, 98, 108 and 147°]", "Si": "4 S (2 at 2.14 and 2 at 2.15 Å) [SiS₄ tetrahedron, angles 104 to 113°]", "S1": "1 Si at 2.14 Å, 1 Ag at 2.37 Å (Si–S–Ag 98°) and 4 Rb (3 at 3.32 to 3.39 and 1 at 4.11 Å)", "S2": "1 Si at 2.15 Å, 2 Ag at 2.47 and 2.86 Å and 4 Rb (3 at 3.39 to 3.43 and 1 at 4.04 Å)"}, "shortest_distances_of_other_pairs_Å": {"Ag–Si": 3.4}, "lowest_mixture_of_other_formulas": [{"formula": "Rb2SiS3", "space_group": "C2/m", "share_of_atoms": 0.593, "formation_energy_eV_per_atom": -1.32, "structure_is_from": "the Materials Project"}, {"formula": "RbAg5S3", "space_group": "P-62c", "share_of_atoms": 0.222, "formation_energy_eV_per_atom": -0.38, "structure_is_from": "the Materials Project"}, {"formula": "Ag8SiS6", "space_group": "Pna2_1", "share_of_atoms": 0.185, "formation_energy_eV_per_atom": -0.286, "structure_is_from": "the Materials Project"}], "energy_above_that_mixture_meV_per_atom": 0}, "notes_on_the_results": {"notes": ["Through its 2 S, Ag1 shares corners with 2 Si. Through its 4 S, Ag2 shares edges with 2 Ag and 1 Si, and corners with 2 Si. Through its 4 S, Si shares an edge with 1 Ag, and corners with 4 Ag. That count leaves out Rb.", "No moments survive from a start with parallel spins.", "The band gap is indirect, from a point near k = (0.47, 1, −0.15) to Γ. The least direct gap lies at Γ. Here k is in the reciprocal axes of the conventional cell."], "on_the_method": {"known_error": "On compounds with a large volume per atom in our tests, it missed measured formation enthalpies by 0.06 eV per atom and volumes by 1.7% on average. Its competing phases and elements may have used any of our builds. Put on one zero, their energies agreed within 0.13 meV per atom in nine of ten, but about one magnetic run in fifty ended in another state."}}, "run_times": {"relaxation_and_ground_state": ["The learned potential PET-MAD, first guess at the structure, which DFT may not use (18 atoms): 12 s on 4 vCPUs (Intel Xeon).", "r²SCAN+rVV10 single point, 2 runs (18 atoms): 12 s (24 k-points, spin-polarised) and 19 s (90 k-points) on 16 vCPUs (Intel Xeon).", "r²SCAN+rVV10 relaxation (18 atoms, 24 k-points, 6 steps): 15 s on 16 vCPUs (Intel Xeon).", "r²SCAN+rVV10 single point with band energies, 3 runs (18 atoms, 24 k-points): from 13 s (bands at 15 k-points) to 31 s (bands at 81 k-points) on 16 vCPUs (Intel Xeon), summing to 58 s.", "Together these used 29 vCPU-minutes."]}}